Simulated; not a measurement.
{"formula": "KHgRhF6", "space_group": "Imma", "property": "electric field gradients and quadrupole couplings", "method": {"name": "r²SCAN", "program": "dft", "known_error": "These runs use's own PAW data, which differ from the ground state's."}, "notes": ["The gradients are for atoms at rest. Vzz is the tensor's principal value of largest size. A coupling is the size of eQVzz/h, for the isotope's tabulated quadrupole moment Q (Stone, IAEA, INDC(NDS)-0833, 2021). A site's number counts its element's sites in the structure's order.", "Spin–orbit coupling is left out, which can move the gradients at and beside Hg. In our tests it moved some heavy elements' by next to nothing, and Bi's in Bi₂Se₃ by over half.", "We haven't compared a gradient at Hg with measurement, so the known error doesn't cover it.", "The remaining notes are on the crystal's structure and ground state.", "In our tests on compounds of Rh, Ir, Pd, Pt or Au with oxygen or a halogen, the gap in r²SCAN was typically 30 to 50% narrower than HSE06's, which may itself be too wide."], "values": {"sites": {"K": {"Vzz_1e21_V_per_m2": -0.21, "asymmetry": 0.27, "isotope": "39K", "quadrupole_coupling_size_MHz": 0.309, "highest_NQR_line_MHz": 0.156}, "Hg": {"Vzz_1e21_V_per_m2": 27.7, "asymmetry": 0.39, "Vzz_axis": "at 78° to its shortest bond (to F)", "isotope": "201Hg", "quadrupole_coupling_size_MHz": 259, "highest_NQR_line_MHz": 133}, "Rh": {"Vzz_1e21_V_per_m2": 8.24, "asymmetry": 0.12}, "F1": {"Vzz_1e21_V_per_m2": -9.57, "asymmetry": 0.47}, "F2": {"Vzz_1e21_V_per_m2": 20.1, "asymmetry": 0.29}, "F3": {"Vzz_1e21_V_per_m2": 13.6, "asymmetry": 0.56}}}, "structure": {"cell": {"a": 7.23, "b": 7.751, "c": 10.702}, "sites": [["K", "4e", 0, 0.25, 0.6295], ["Hg", "4c", 0.25, 0.25, 0.25], ["Rh", "4a", 0, 0, 0], ["F", "4e", 0, 0.25, 0.3706], ["F", "4e", 0, 0.25, 0.9634], ["F", "16j", 0.1949, 0.0034, 0.1289]], "relaxed_in": "r²SCAN", "starting_structure": "a calculated one from the Alexandria database"}, "ground_state": {"method": "r²SCAN", "program": "dft", "energy_above_hull_meV_per_atom": 58, "magnetic_order": "none"}, "run_times": {"this_property": ["r²SCAN single point with electric field gradients (18 atoms, 5×5×5 k-mesh): 43 s on 4 vCPUs (Intel Xeon)."]}}